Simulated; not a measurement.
{"series": "Rh through openings in monolayer 1T-PtSe₂", "what_changes": "the opening", "about": "These values are gathered from the members' own records, and the series may have further members that aren't given here. A pair of members is compared in the methods that have both. The methods disagree on it if two put it in opposite orders, each by more than any stated margin, and it's otherwise too close to tell if one is within that margin. Signs are counted likewise. A percentage is null where the mean size is within the margin. Agreement between methods doesn't show that they're right.", "quantities": [{"quantity": "the barrier for one neutral atom to pass through, from where it lands on the upper face (0 where it falls into the opening; a low one can hide a deep trap, as it leaves out the energy to get away), in eV", "methods_and_checks": ["Plane-wave PAW DFT in our DFT code, on a neutral, free-standing sheet. r²SCAN+rVV10 (in TaS₂ and NbS₂, rev-vdW-DF2) relaxed the minima and paths, which the learned potential PET-MAD-S 1.6 proposed, and the other functionals are single points at its structures. The barriers are unchecked, as we found no measured one for a metal's passage through a known opening. Against related measurements, mostly on supported sheets or bulk crystals, r²SCAN+rVV10 missed two of our marks. Taking a top under the free atom's energy plus 0.3 eV as passable, it gave 4 of 5 reported outcomes (3 of them inferred with DFT's help), but not the only one that was blocked, Au at bilayer silica. For K on graphene it gave a binding 46% (0.46 eV) stronger, and a height just over 7% lower, than those on graphite, against marks of 25% and 7%. It met our marks on 6 bond lengths in graphene's holes (1.2% off on average; 4 are EXAFS fits of N-doped carbon powders) and on adatoms' sites and magnetism (5 of 6 right, but not Co's site). The search can miss a lower path or minimum. A second one, with other random starts and twice the effort, moved 5 of 58 random cases' barriers by over 0.1 eV: one down by 0.4 eV (53%), and four up by 8 to 14%. Another learned potential led DFT to a barrier over 0.1 eV lower in 2 of 27 (by 4 to 5%), and to such a deeper minimum in 1 of 28 (by 7% of its binding). Cells about twice as large moved 10 barriers by 0.05 eV on average (1.5% of their mean, but 45% of the smallest), and their binding energies by up to 7%, though the cases that depend most on the k-mesh weren't among them. In 4 cases VASP, on the same structures, differed by up to 0.02 eV in the barrier (at most 8%) and up to 0.13 eV in the binding energy (29% of that one)."], "members": [{"member": "no defect", "note": "A trap lies on the path, out of which the atom has to climb about 1.4 eV in r²SCAN+rVV10, more than the barrier from above. The finer k-mesh moved r²SCAN+rVV10's binding energy from 3.41 to 3.16 eV, so it probably depends on the cell's size too. The finer k-mesh moved r²SCAN+rVV10's barrier from 0.98 to 1.39 eV, so it probably depends on the cell's size too.", "r²SCAN+rVV10": 1.39, "HSE06+rVV10": 1.55, "rev-vdW-DF2": 1.1, "RPBE": 1.29}, {"member": "one Pt vacancy", "note": "A trap lies on the path, out of which the atom has to climb about 5.0 eV in r²SCAN+rVV10, more than the barrier from above. On the way from below the atom meets a trap, out of which it has to climb about 5.0 eV in r²SCAN+rVV10, more than the barrier from that side. A negative barrier means that those single points put the top's structure under the landing's, so that they show no barrier at that structure. In r²SCAN+rVV10 the opening holds the atom 5.7 eV more tightly than the perfect sheet does, so getting away costs more than passing. The finer k-mesh moved r²SCAN+rVV10's binding energy from 8.27 to 8.70 eV, so it probably depends on the cell's size too. The finer k-mesh moved r²SCAN+rVV10's barrier from 0.08 to 0.03 eV, so it probably depends on the cell's size too.", "r²SCAN+rVV10": 0.03, "HSE06+rVV10": -0.06, "rev-vdW-DF2": 0.02, "RPBE": 0.29}, {"member": "one Se vacancy in the upper face", "note": "On the way from below the atom meets a trap, out of which it has to climb about 2.3 eV in r²SCAN+rVV10, more than the barrier from that side.", "r²SCAN+rVV10": 2.28, "HSE06+rVV10": 2.44, "rev-vdW-DF2": 1.99, "RPBE": 2.1}, {"member": "two Se vacancies, one in each face and as close as they can be", "note": "In r²SCAN+rVV10 the opening holds the atom 2.1 eV more tightly than the perfect sheet does, so getting away costs more than passing.", "r²SCAN+rVV10": 1.37, "HSE06+rVV10": 1.6, "rev-vdW-DF2": 1.3, "RPBE": 1.46}], "agreement": {"margin": 0.1, "all methods": {"on_each_member's_sign": {"agree": 3, "disagree": 0, "too_close_to_tell": 1}, "on_each_pair's_order": {"agree": 5, "disagree": 0, "too_close_to_tell": 1}}, "HSE06+rVV10 against r²SCAN+rVV10": {"on_each_member's_sign": {"agree": 3, "disagree": 0, "too_close_to_tell": 1}, "on_each_pair's_order": {"agree": 5, "disagree": 0, "too_close_to_tell": 1}, "mean_difference": 0.115, "mean_absolute_difference_as_percent_of_the_mean_size": 12.6, "mean_absolute_difference_in_changes_between_members_as_percent_of_their_mean_size": 14.2}, "rev-vdW-DF2 against r²SCAN+rVV10": {"on_each_member's_sign": {"agree": 3, "disagree": 0, "too_close_to_tell": 1}, "on_each_pair's_order": {"agree": 5, "disagree": 0, "too_close_to_tell": 1}, "mean_difference": -0.165, "mean_absolute_difference_as_percent_of_the_mean_size": 13.0, "mean_absolute_difference_in_changes_between_members_as_percent_of_their_mean_size": 15.7}, "RPBE against r²SCAN+rVV10": {"on_each_member's_sign": {"agree": 3, "disagree": 0, "too_close_to_tell": 1}, "on_each_pair's_order": {"agree": 5, "disagree": 0, "too_close_to_tell": 1}, "mean_difference": 0.0175, "mean_absolute_difference_as_percent_of_the_mean_size": 12.4, "mean_absolute_difference_in_changes_between_members_as_percent_of_their_mean_size": 22.3}}}, {"quantity": "the atom's binding energy in the deepest minimum that was found at the opening with the sheet's atoms in their places, from the free atom (positive where it binds), in eV", "methods_and_checks": ["Plane-wave PAW DFT in our DFT code, on a neutral, free-standing sheet. r²SCAN+rVV10 (in TaS₂ and NbS₂, rev-vdW-DF2) relaxed the minima and paths, which the learned potential PET-MAD-S 1.6 proposed, and the other functionals are single points at its structures. The barriers are unchecked, as we found no measured one for a metal's passage through a known opening. Against related measurements, mostly on supported sheets or bulk crystals, r²SCAN+rVV10 missed two of our marks. Taking a top under the free atom's energy plus 0.3 eV as passable, it gave 4 of 5 reported outcomes (3 of them inferred with DFT's help), but not the only one that was blocked, Au at bilayer silica. For K on graphene it gave a binding 46% (0.46 eV) stronger, and a height just over 7% lower, than those on graphite, against marks of 25% and 7%. It met our marks on 6 bond lengths in graphene's holes (1.2% off on average; 4 are EXAFS fits of N-doped carbon powders) and on adatoms' sites and magnetism (5 of 6 right, but not Co's site). The search can miss a lower path or minimum. A second one, with other random starts and twice the effort, moved 5 of 58 random cases' barriers by over 0.1 eV: one down by 0.4 eV (53%), and four up by 8 to 14%. Another learned potential led DFT to a barrier over 0.1 eV lower in 2 of 27 (by 4 to 5%), and to such a deeper minimum in 1 of 28 (by 7% of its binding). Cells about twice as large moved 10 barriers by 0.05 eV on average (1.5% of their mean, but 45% of the smallest), and their binding energies by up to 7%, though the cases that depend most on the k-mesh weren't among them. In 4 cases VASP, on the same structures, differed by up to 0.02 eV in the barrier (at most 8%) and up to 0.13 eV in the binding energy (29% of that one)."], "members": [{"member": "no defect", "note": "In its deepest minimum the guest has taken the site of one Pt, which it has pushed 2.0 Å away. That minimum still counts, as that atom keeps at least half of its bonds. The finer k-mesh moved r²SCAN+rVV10's binding energy from 3.41 to 3.16 eV, so it probably depends on the cell's size too. The finer k-mesh moved r²SCAN+rVV10's barrier from 0.98 to 1.39 eV, so it probably depends on the cell's size too.", "r²SCAN+rVV10": 3.16, "HSE06+rVV10": 2.44, "rev-vdW-DF2": 3.73, "RPBE": 2.81}, {"member": "one Pt vacancy", "note": "The finer k-mesh moved r²SCAN+rVV10's binding energy from 8.27 to 8.70 eV, so it probably depends on the cell's size too. The finer k-mesh moved r²SCAN+rVV10's barrier from 0.08 to 0.03 eV, so it probably depends on the cell's size too.", "r²SCAN+rVV10": 8.7, "HSE06+rVV10": 8.47, "rev-vdW-DF2": 8.48, "RPBE": 7.37}, {"member": "one Se vacancy in the upper face", "note": "In r²SCAN+rVV10 a minimum with an atom of the sheet out of its place lies 0.1 eV deeper.", "r²SCAN+rVV10": 5.01, "HSE06+rVV10": 4.7, "rev-vdW-DF2": 4.97, "RPBE": 3.9}, {"member": "two Se vacancies, one in each face and as close as they can be", "note": "In r²SCAN+rVV10 a minimum with an atom of the sheet out of its place lies 0.55 eV deeper.", "r²SCAN+rVV10": 5.08, "HSE06+rVV10": 4.73, "rev-vdW-DF2": 5.07, "RPBE": 3.98}], "agreement": {"margin": 0.1, "all methods": {"on_each_member's_sign": {"agree": 4, "disagree": 0}, "on_each_pair's_order": {"agree": 5, "disagree": 0, "too_close_to_tell": 1}}, "HSE06+rVV10 against r²SCAN+rVV10": {"on_each_member's_sign": {"agree": 4, "disagree": 0}, "on_each_pair's_order": {"agree": 5, "disagree": 0, "too_close_to_tell": 1}, "mean_difference": -0.402, "mean_absolute_difference_as_percent_of_the_mean_size": 7.3, "mean_absolute_difference_in_changes_between_members_as_percent_of_their_mean_size": 9.0}, "rev-vdW-DF2 against r²SCAN+rVV10": {"on_each_member's_sign": {"agree": 4, "disagree": 0}, "on_each_pair's_order": {"agree": 5, "disagree": 0, "too_close_to_tell": 1}, "mean_difference": 0.075, "mean_absolute_difference_as_percent_of_the_mean_size": 3.8, "mean_absolute_difference_in_changes_between_members_as_percent_of_their_mean_size": 14.4}, "RPBE against r²SCAN+rVV10": {"on_each_member's_sign": {"agree": 4, "disagree": 0}, "on_each_pair's_order": {"agree": 5, "disagree": 0, "too_close_to_tell": 1}, "mean_difference": -0.972, "mean_absolute_difference_as_percent_of_the_mean_size": 17.7, "mean_absolute_difference_in_changes_between_members_as_percent_of_their_mean_size": 17.7}}}]}